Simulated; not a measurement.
{"material": "amorphous SiO₂/largely crystalline HfO₂ with an oxide layer of 75% Sm and 25% Ti", "family": "dipole layers between amorphous silica and largely crystalline hafnia", "design": {"dopant": "Ti", "codopant": "Sm", "share": 75}, "added_cations_1e14_per_cm2": {"Sm": 5.44, "Ti": 1.81}, "method": "Learned potentials made this structure. NEP89 quenched the two films, and PET-MAD relaxed them, and then, with every mass set to 25 u, melted the middle of the stack at 5000 K, held it at 3200 K for 4.5 ps, cooled it to 1400 K in 9 ps and then to 100 K, and relaxed it. r²SCAN in our DFT code at 500 eV (PAW, Γ point, dipole correction) then relaxed it for up to 12 steps, towards 0.12 eV/Å. Atoms tagged 0 stayed where the potentials put them, and those tagged 2 moved as one body. The undoped stacks' and crystalline oxides' values were calculated beforehand in our DFT code, with the same PAW files. A threshold shift is the vacuum step of a blank, which is the same stack with a layer of HfO₂, less this stack's. The learned potential is poor for open 4f shells, so it melted Y in place of Sm, and only the DFT relaxation tells the two apart. There Sm is trivalent, with its 4f electrons held in the core, so their levels are left out of the gap.", "check_against_measurements": "This method missed its check: for six elements, differences between mean shifts were 0.32 V off, where 0.25 was allowed and predicting no change gives 0.44. That supports a large change's direction, and not its size. The other quantities are unchecked. No measured shift was compared for Sm. Measured with Ti alone, in other stacks: about +0.25 V for 1 nm of its oxide (Maeng et al., Applied Physics Letters 96, 082905, 2010).", "limits": "There is no silicon channel, gate metal or fixed charge, and the layer was put at the interface by hand. The potentials have no explicit long-range electrostatics. PET-MAD's energies favour large dipoles more than r²SCAN's do, so it probably exaggerates differences between layers. The slab's free faces can set its gap. The melt's height is fixed by an assumed volume for each oxide, which the added thickness mostly repeats.", "note": "This is one small glass. Its step scatters from glass to glass by 0.6 to 1.2 V, depending on the layer, so only the mean of many is a prediction. A state's shares are as our DFT code divides it among the atoms, and another division would give other shares.", "caution": "Some of these results are doubtful; see the notes after them.", "zero_of_the_shifts": "The blank only adds HfO₂ to HfO₂, which should shift nothing, yet its vacuum step lies 0.26 ± 0.05 V from that of the stack with no layer, for an unknown cause. So the zero of these shifts is unsure by about that much, and those from the blank were mostly more negative than the measured ones.", "threshold_shift_of_all_cells_V": {"mean": -0.375, "standard_error": 0.073, "cells": 128, "mean_from_the_stack_with_no_layer": -0.11}, "r2SCAN": {"vacuum_step_hafnia_less_silica_eV": -2.147, "slab_gap_eV": 3.736, "highest_filled_state_shares": {"Si": 0.03, "O": 0.95, "Hf": 0.0, "Sm": 0.02, "Ti": 0.0}, "lowest_empty_state_shares": {"Si": 0.01, "O": 0.21, "Hf": 0.02, "Sm": 0.03, "Ti": 0.73}, "threshold_shift_V": 0.88, "largest_force_left_eV_per_angstrom": 0.098, "dopants": {"Sm": {"effective_coordination_number": 5.01, "oxygen_bond_angstrom": 2.307, "share_of_its_oxygens_on_Si": 0.37, "share_of_its_oxygens_on_Hf": 0.59}, "Ti": {"effective_coordination_number": 4.43, "oxygen_bond_angstrom": 1.866, "share_of_its_oxygens_on_Si": 0.22, "share_of_its_oxygens_on_Hf": 0.44}}, "Si_O_Si_bridges": 42, "oxygens_on_one_Si": 12, "O_O_bonds": 0}, "structure_from_the_learned_potentials": {"cell_angstrom": [10.5, 10.5, 29.0], "elements": "Si O Si O O O O O O Si O O Si O O O Si O O O Si O O O Si O O O O O Si O Si Si Si Si Si Si O O O O O Si Si O O O Si O O Si O Si Si O O Si O Si O O O O Si O O O O O Si O O O O Hf O O O O Hf O O Hf O Hf Hf O O O O O Hf O Hf O Hf O Hf Hf Hf O Hf O Hf O Hf O Hf O O Hf O O Hf O Hf O O O O O O Hf Hf Hf Hf O O O O Hf O O O O O O O O O Hf O O O O O O Sm O Sm O O Sm Ti O O O Sm Ti Sm Sm O O O", "tags": "110101100111101110000000111110101111000111001001001010011001101110010001122221121222121211112112111212122211222112112211121112211222222211112212111111111111111111111", "positions_angstrom": [[1.067, 5.703, 12.854], [0.154, 0.517, 10.119], [9.562, 9.841, 6.338], [10.289, 9.062, 11.9], [8.583, 8.67, 5.73], [9.013, 4.18, 11.146], [4.879, 1.611, 11.738], [3.155, 3.699, 7.893], [9.185, 4.072, 5.633], [3.77, 5.729, 11.286], [2.739, 0.482, 9.751], [1.674, 1.585, 12.004], [7.894, 7.994, 9.506], [2.905, 9.26, 7.625], [4.097, 8.692, 9.788], [5.686, 3.24, 9.726], [2.766, 9.437, 9.238], [1.441, 1.63, 7.328], [7.373, 2.01, 5.812], [2.531, 6.176, 7.343], [7.741, 3.559, 6.264], [5.068, 5.57, 7.622], [2.299, 7.861, 5.402], [6.284, 1.317, 8.084], [5.102, 0.422, 12.866], [1.412, 2.793, 9.635], [10.477, 6.241, 11.726], [0.308, 8.239, 16.371], [9.204, 8.918, 9.536], [8.574, 0.166, 7.354], [5.15, 8.409, 10.977], [7.752, 3.458, 7.92], [6.612, 9.754, 16.907], [6.922, 2.522, 8.963], [5.332, 3.079, 11.309], [8.266, 2.799, 11.526], [7.122, 0.737, 6.827], [2.515, 6.272, 5.725], [0.587, 4.054, 7.348], [8.972, 9.844, 14.418], [4.971, 9.685, 16.684], [3.394, 5.658, 9.718], [2.121, 0.061, 5.424], [1.067, 1.28, 5.76], [8.954, 5.775, 11.363], [4.037, 5.784, 5.248], [10.129, 0.573, 5.425], [1.392, 8.738, 9.776], [3.575, 5.255, 8.177], [0.416, 9.106, 6.849], [0.677, 6.68, 14.158], [7.108, 8.424, 6.428], [2.511, 6.072, 12.228], [5.492, 5.781, 6.062], [1.964, 9.177, 6.299], [6.695, 8.512, 10.471], [6.784, 3.374, 12.088], [1.657, 3.068, 8.065], [7.347, 8.009, 7.988], [1.52, 1.362, 10.446], [8.355, 6.514, 10.053], [6.373, 9.893, 6.269], [4.904, 6.876, 11.504], [0.872, 4.232, 13.37], [0.013, 9.419, 10.36], [0.985, 2.749, 5.05], [1.237, 5.369, 5.177], [7.919, 2.009, 10.156], [6.233, 7.219, 5.796], [6.572, 4.59, 5.736], [0.334, 4.105, 5.748], [8.141, 6.238, 12.715], [2.952, 5.84, 15.838], [2.384, 8.296, 22.129], [0.621, 3.363, 23.944], [4.133, 7.182, 22.416], [5.878, 5.776, 21.93], [0.74, 1.845, 20.175], [5.098, 4.149, 19.844], [7.637, 0.556, 23.881], [5.856, 0.438, 19.798], [4.129, 3.367, 23.942], [0.627, 0.554, 23.887], [4.126, 1.931, 22.418], [4.91, 9.473, 12.151], [0.633, 7.18, 22.422], [9.268, 5.784, 19.813], [7.624, 3.365, 23.94], [7.684, 1.341, 20.281], [4.905, 4.698, 14.219], [2.219, 9.597, 18.035], [7.628, 6.936, 20.373], [9.375, 4.515, 23.517], [7.763, 5.348, 15.908], [5.945, 5.85, 19.806], [2.371, 0.519, 21.932], [9.559, 0.77, 19.677], [1.325, 0.232, 15.264], [10.06, 10.304, 15.989], [2.374, 4.514, 23.518], [2.402, 0.344, 19.726], [5.876, 3.047, 22.122], [0.497, 8.476, 18.511], [4.125, 5.806, 23.884], [0.622, 1.929, 22.415], [4.139, 8.614, 23.944], [1.116, 6.299, 16.173], [9.659, 1.693, 15.357], [5.878, 4.516, 23.512], [7.632, 8.615, 23.942], [5.883, 8.299, 22.121], [7.618, 6.694, 17.243], [9.68, 10.047, 18.023], [9.376, 5.775, 21.937], [2.183, 5.807, 19.807], [5.02, 3.726, 16.871], [9.386, 9.767, 23.513], [9.386, 8.297, 22.129], [2.726, 2.79, 15.339], [1.99, 6.971, 18.116], [0.556, 7.065, 20.26], [0.637, 8.612, 23.95], [9.42, 7.004, 18.223], [4.216, 2.986, 18.597], [0.807, 3.216, 18.275], [7.628, 1.931, 22.411], [5.885, 9.764, 23.512], [0.62, 9.808, 20.058], [4.071, 1.684, 20.276], [5.88, 0.522, 21.93], [7.624, 5.808, 23.889], [7.632, 7.182, 22.417], [4.129, 0.556, 23.886], [2.374, 3.043, 22.132], [9.381, 0.522, 21.926], [2.369, 5.771, 21.934], [4.031, 6.796, 20.142], [0.384, 4.546, 19.737], [6.71, 9.614, 18.56], [0.414, 4.588, 16.879], [0.627, 5.804, 23.894], [2.384, 9.765, 23.518], [9.477, 2.291, 18.252], [9.375, 3.049, 22.124], [4.32, 4.254, 11.674], [2.464, 1.761, 18.116], [5.754, 6.77, 18.015], [6.665, 0.508, 13.339], [0.952, 2.176, 13.89], [7.251, 2.768, 14.919], [9.497, 8.003, 13.429], [7.7, 4.946, 18.764], [4.124, 0.591, 14.096], [7.444, 2.809, 17.088], [8.043, 1.213, 14.294], [4.157, 9.709, 19.79], [7.344, 8.412, 16.305], [7.417, 0.56, 16.334], [6.963, 4.731, 13.988], [3.84, 4.248, 15.521], [4.045, 8.256, 18.186], [3.263, 0.64, 15.988], [2.635, 4.3, 18.618], [8.976, 2.029, 12.746], [5.808, 1.724, 18.27]]}, "structure_after_r2SCAN": {"cell_angstrom": [10.5, 10.5, 29.0], "elements": "Si O Si O O O O O O Si O O Si O O O Si O O O Si O O O Si O O O O O Si O Si Si Si Si Si Si O O O O O Si Si O O O Si O O Si O Si Si O O Si O Si O O O O Si O O O O O Si O O O O Hf O O O O Hf O O Hf O Hf Hf O O O O O Hf O Hf O Hf O Hf Hf Hf O Hf O Hf O Hf O Hf O O Hf O O Hf O Hf O O O O O O Hf Hf Hf Hf O O O O Hf O O O O O O O O O Hf O O O O O O Sm O Sm O O Sm Ti O O O Sm Ti Sm Sm O O O", "tags": "110101100111101110000000111110101111000111001001001010011001101110010001122221121222121211112112111212122211222112112211121112211222222211112212111111111111111111111", "positions_angstrom": [[1.058, 5.871, 12.864], [0.159, 0.573, 10.064], [9.562, 9.841, 6.338], [10.31, 9.21, 11.903], [8.583, 8.67, 5.73], [9.013, 4.305, 11.2], [4.916, 1.61, 11.695], [3.155, 3.699, 7.893], [9.185, 4.072, 5.633], [3.768, 5.738, 11.289], [2.75, 0.498, 9.745], [1.685, 1.623, 11.978], [7.889, 8.035, 9.499], [2.905, 9.26, 7.625], [4.078, 8.703, 9.813], [5.661, 3.255, 9.697], [2.761, 9.452, 9.234], [1.441, 1.63, 7.328], [7.373, 2.01, 5.812], [2.531, 6.176, 7.343], [7.741, 3.559, 6.264], [5.068, 5.57, 7.622], [2.299, 7.861, 5.402], [6.284, 1.317, 8.084], [5.064, 0.444, 12.855], [1.423, 2.824, 9.635], [10.489, 6.416, 11.727], [0.367, 8.59, 16.408], [9.185, 8.975, 9.557], [8.574, 0.166, 7.354], [5.148, 8.418, 10.98], [7.752, 3.458, 7.92], [6.727, 9.94, 16.957], [6.909, 2.535, 8.95], [5.315, 3.095, 11.276], [8.25, 2.918, 11.499], [7.122, 0.737, 6.827], [2.515, 6.272, 5.725], [0.587, 4.054, 7.348], [9.062, 10.189, 14.429], [5.124, 9.903, 16.607], [3.397, 5.658, 9.722], [2.121, 0.061, 5.424], [1.067, 1.28, 5.76], [8.979, 5.912, 11.364], [4.037, 5.784, 5.248], [10.129, 0.573, 5.425], [1.377, 8.773, 9.774], [3.575, 5.255, 8.177], [0.416, 9.106, 6.849], [0.754, 6.855, 14.19], [7.108, 8.424, 6.428], [2.521, 6.121, 12.235], [5.492, 5.781, 6.062], [1.964, 9.177, 6.299], [6.684, 8.537, 10.465], [6.757, 3.447, 12.047], [1.657, 3.068, 8.065], [7.347, 8.009, 7.988], [1.532, 1.39, 10.422], [8.372, 6.56, 10.019], [6.373, 9.893, 6.269], [4.916, 6.877, 11.499], [0.732, 4.419, 13.351], [0.01, 9.484, 10.341], [0.985, 2.749, 5.05], [1.237, 5.369, 5.177], [7.931, 2.089, 10.152], [6.233, 7.219, 5.796], [6.572, 4.59, 5.736], [0.334, 4.105, 5.748], [8.149, 6.429, 12.682], [3.002, 6.195, 15.935], [2.498, 8.68, 22.205], [0.735, 3.747, 24.02], [4.247, 7.567, 22.492], [5.992, 6.16, 22.006], [0.866, 2.224, 20.278], [5.482, 4.413, 19.797], [7.751, 0.94, 23.957], [5.961, 0.79, 19.836], [4.243, 3.751, 24.018], [0.741, 0.938, 23.963], [4.24, 2.316, 22.493], [4.931, 9.472, 12.174], [0.747, 7.564, 22.498], [9.411, 6.182, 19.89], [7.738, 3.75, 24.016], [7.793, 1.68, 20.318], [4.821, 5.092, 14.184], [2.314, 9.97, 18.102], [7.754, 7.305, 20.449], [9.489, 4.9, 23.593], [7.863, 5.454, 15.942], [6.092, 6.197, 19.88], [2.485, 0.903, 22.008], [9.688, 1.118, 19.769], [1.243, 0.657, 15.534], [9.946, 10.668, 16.129], [2.489, 4.899, 23.593], [2.526, 0.721, 19.794], [5.99, 3.431, 22.198], [0.605, 8.848, 18.565], [4.239, 6.191, 23.959], [0.737, 2.313, 22.491], [4.253, 8.999, 24.02], [1.171, 6.644, 16.241], [9.487, 2.054, 15.46], [5.992, 4.901, 23.587], [7.746, 9.0, 24.018], [5.997, 8.683, 22.196], [7.776, 6.838, 17.274], [9.688, 10.33, 18.171], [9.49, 6.16, 22.012], [2.279, 6.191, 19.889], [5.005, 4.026, 16.831], [9.5, 10.152, 23.589], [9.5, 8.681, 22.204], [2.774, 3.104, 15.264], [2.067, 7.308, 18.185], [0.655, 7.473, 20.338], [0.751, 8.996, 24.025], [9.565, 7.315, 18.242], [4.395, 3.343, 18.631], [0.977, 3.568, 18.415], [7.742, 2.316, 22.487], [6.0, 10.149, 23.588], [0.746, 10.186, 20.128], [4.207, 2.07, 20.344], [5.994, 0.907, 22.006], [7.738, 6.192, 23.965], [7.746, 7.566, 22.492], [4.243, 0.94, 23.961], [2.488, 3.428, 22.208], [9.495, 0.906, 22.002], [2.483, 6.155, 22.01], [4.173, 7.109, 20.214], [0.517, 4.934, 19.84], [6.698, 9.86, 18.617], [0.555, 4.917, 17.0], [0.741, 6.188, 23.97], [2.498, 10.149, 23.593], [9.698, 2.567, 18.301], [9.489, 3.434, 22.2], [4.292, 4.251, 11.687], [2.585, 2.144, 18.198], [5.917, 7.002, 18.047], [6.608, 0.546, 13.406], [0.922, 2.329, 13.866], [7.102, 2.887, 14.846], [9.494, 8.217, 13.52], [7.906, 5.317, 18.831], [4.013, 0.654, 14.019], [7.702, 3.064, 17.002], [7.988, 1.381, 14.239], [4.247, 10.082, 19.873], [7.521, 8.611, 16.395], [7.583, 0.713, 16.41], [6.912, 4.93, 13.945], [3.822, 4.58, 15.519], [4.187, 8.557, 18.212], [3.347, 0.962, 16.044], [2.816, 4.643, 18.826], [8.94, 2.129, 12.724], [5.878, 1.978, 18.243]]}, "notes_on_the_results": {"known_limit": "Where our DFT code holds a lanthanide's 4f shell in the core, it uses pslibrary's PAW files with an added f projector. That projector was set by agreement with VASP, so a repeat in VASP isn't wholly independent. "}, "run_times": ["melt and quench of 2 cells with the learned potential PET-MAD, 64 runs (165 atoms): 2,816 to 5,030 s each on 4 vCPUs (AMD EPYC, Intel Xeon).", "r²SCAN relaxation in our DFT code, 128 runs (165 atoms): 167 to 1,316 s each on 16 vCPUs (AMD EPYC, Intel Xeon).", "HSE06 single point in our DFT code, 4 runs (165 atoms): 504 to 948 s each on 16 vCPUs (AMD EPYC, Intel Xeon)."]}